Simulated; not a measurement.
{"material": "amorphous Hf₅₁Ba₂₈Ti₂₁ oxide", "nominal_atomic_percent": {"Ba": 10.29, "Hf": 18.75, "O": 63.24, "Ti": 7.72}, "how_its_cells_were_made": "The learned potential PET-MAD-S 1.6 cooled 6 melts of about 101 atoms (starting temperature 4300 to 4500 K) at 95 to 99 K/ps, with its pressure corrected to DFT's, to 45% of their starting temperature, and then to 300 K in a few ps. VASP, in r²SCAN+rVV10 without spin, then relaxed each glass's atoms and volume at 0 K. Springs kept the hot anions from pairing. So fast a quench leaves more disorder than a real glass has, and the composition may really crystallise or unmix.", "cell": "Number 2 of 6. One cell's values scatter about the glass's.", "atoms_in_the_cell": {"Ba": 11, "Hf": 19, "O": 65, "Ti": 8}, "structure": {"method": "A learned potential's quench, last relaxed in r²SCAN+rVV10 by our DFT code.", "cubic_cell_side_angstrom": 11.439, "positions_angstrom": {"Ba": [[4.05, 0.84, 0.06], [2.97, 7.05, 4.34], [6.77, 4.84, 3.27], [2.65, 10.93, 4.03], [8.08, 2.72, 6.68], [5.83, 9.64, 6.46], [1.93, 8.65, 7.81], [3.71, 5.11, 0.16], [10.02, 10.8, 6.96], [11.39, 2.06, 9.95], [3.17, 1.01, 7.52]], "Hf": [[3.03, 8.7, 0.87], [5.7, 9.91, 2.48], [6.93, 6.52, 7.77], [0.17, 3.0, 6.37], [8.48, 4.88, 9.84], [10.1, 6.71, 6.8], [8.59, 8.74, 9.56], [0.36, 9.97, 10.7], [11.0, 4.86, 3.99], [10.06, 4.03, 1.08], [5.75, 1.55, 3.69], [2.92, 3.17, 4.63], [11.01, 8.86, 4.01], [11.3, 6.65, 10.21], [8.77, 7.6, 0.92], [11.01, 1.21, 3.44], [2.12, 5.06, 8.32], [8.82, 11.31, 0.39], [7.15, 2.69, 0.24]], "O": [[6.56, 5.57, 9.55], [7.4, 7.12, 2.28], [9.66, 0.17, 2.31], [6.09, 4.47, 7.31], [11.15, 2.44, 1.75], [11.23, 8.25, 5.95], [2.12, 2.7, 0.18], [10.54, 6.45, 0.85], [10.8, 8.6, 9.36], [5.44, 1.83, 8.75], [10.68, 2.86, 4.49], [4.37, 4.89, 4.68], [3.18, 3.67, 2.62], [1.55, 1.79, 5.73], [8.99, 9.53, 4.66], [9.56, 9.28, 0.1], [1.06, 10.85, 9.08], [1.13, 3.41, 8.1], [4.15, 1.55, 4.85], [1.37, 4.4, 4.84], [5.38, 3.35, 10.93], [3.94, 4.51, 9.03], [0.98, 7.99, 11.4], [3.33, 10.02, 6.34], [1.02, 8.77, 2.52], [2.97, 6.27, 6.96], [8.67, 8.0, 7.61], [6.52, 8.26, 8.79], [9.25, 0.76, 4.75], [4.01, 7.86, 10.62], [7.6, 10.34, 1.85], [2.15, 10.35, 0.27], [7.64, 3.09, 9.5], [4.97, 9.71, 0.55], [6.37, 8.68, 4.08], [6.27, 2.54, 2.0], [8.07, 4.59, 0.44], [8.58, 6.75, 5.11], [10.45, 4.57, 10.47], [0.56, 4.76, 2.0], [6.77, 2.84, 4.67], [9.38, 4.62, 2.83], [10.52, 4.93, 5.97], [9.6, 8.25, 2.68], [7.17, 8.41, 11.17], [5.54, 6.85, 6.43], [10.75, 0.06, 11.27], [4.7, 0.16, 2.45], [7.32, 0.2, 7.49], [1.62, 1.68, 3.15], [3.9, 8.89, 2.71], [6.66, 11.27, 4.14], [8.72, 5.41, 7.87], [0.2, 6.79, 3.69], [5.36, 10.53, 9.37], [9.09, 2.14, 0.4], [1.65, 5.7, 10.15], [8.41, 10.75, 9.67], [10.43, 1.84, 7.4], [9.07, 6.86, 10.31], [3.4, 3.63, 6.65], [0.09, 10.78, 4.27], [6.93, 0.74, 11.12], [2.51, 6.78, 1.69], [0.17, 6.31, 8.14]], "Ti": [[0.71, 7.0, 1.82], [8.03, 7.94, 3.88], [8.47, 11.03, 3.68], [1.6, 3.06, 1.83], [5.61, 3.68, 9.11], [5.54, 8.85, 10.38], [4.5, 5.11, 6.47], [6.69, 0.36, 9.14]]}}, "density": {"method": "The volume that VASP's r²SCAN+rVV10 gave after the learned potential's quench.", "known_error": "It was 4% from the measured density (root mean square) in 45 oxide glasses and dense films.", "g_per_cm3": 7.02}, "thermal_conductivity": {"method": "Calculated by the harmonic theory of Allen and Feldman, in r²SCAN+rVV10 without spin, by our plane-wave PAW DFT code. That relaxed the cell's atoms again at its volume, to 0.003 eV/Å, and found its force constants by perturbation theory, at 500 eV and Γ. They were interpolated to 4×4×4 wavevectors, with the long-ranged forces of the Born charges. A mode's diffusivity sums its couplings to the others by the heat flux, and we gave that sum's delta function a Gaussian's standard deviation of 0.98 meV, which is four spacings of the lower half of the modes. The modes have Bose–Einstein statistics, and the structure is frozen at every temperature. Anharmonicity, the long free paths of sound waves, any electrons' heat and a film's interfaces are left out.", "known_error": "It usually reads low, and it failed its check on films. For about 55 bulk oxide glasses at room temperature, it gave a median 0.8 of the measured value, and 0.65 to 1.1 for eight in ten. About a quarter of those were measured as diffusivities, which we multiplied by our own heat capacities. For 19 oxide and nitride films the median was 0.8 too, but that range was 0.5 to 1.6, and it predicted the changes between one laboratory's films no better than assuming none. In–Zn and In–Ga–Zn oxides read 0.45 to 0.75, and no oxide of Hf or Zr could be checked. Other temperatures are nearly unchecked, and the cold values can be much lower still, as Si₃N₄'s was at 100 K.", "at_300_k_w_per_m_k": 0.652, "along_x_y_and_z_at_300_k_w_per_m_k": [0.659, 0.634, 0.664], "by_temperature_w_per_m_k": {"100 K": 0.35, "150 K": 0.464, "200 K": 0.548, "250 K": 0.609, "300 K": 0.652, "400 K": 0.706, "500 K": 0.736, "600 K": 0.753}}, "dielectric_response": {"method": "Perturbation theory in r²SCAN+rVV10 by our DFT code, on a shifted 2×2×2 mesh, with the ions' part from the harmonic modes at Γ. One soft mode can dominate that part in a cell.", "known_error": "These weren't themselves checked against measurements. In 356 oxide cells both constants were a median 2% above those of a method in VASP, whose static constant erred by about 25% against measured oxides. That one was 1.6 to 1.8 times too high for five of nine films with much La or Zr, and only 0.4 to 0.6 of the four highest measured constants, those of Nb₂O₅, SrTa₂O₆, LaLuO₃ and a bismuth borate.", "electronic_dielectric_constant": 4.06, "static_dielectric_constant": 18.4, "mean_born_charges_e": {"Ba": 2.84, "Hf": 4.74, "O": -2.4, "Ti": 4.33}}, "run_times": ["r²SCAN+rVV10 relaxation, perturbation theory with a field and Allen–Feldman sums in our DFT code (103 atoms): 1,081 s on 16 vCPUs (AMD EPYC)."]}